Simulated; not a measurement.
{"formula": "CuAlP2Se6", "space_group": "R3", "property": "Bader charges", "method": {"name": "r²SCAN+rVV10, with Bader's analysis of the density", "program": "our DFT code", "known_error": "In our tests on over 100 crystals, our DFT code's and VASP's mean charges of an element differed by 0.01 e in the median, and by about 0.3 e at most, in perchlorates, where our DFT code's match a calculation with all the electrons."}, "notes": ["Sites are numbered by element in the order of the structure's list, and are given only where an element's atoms differ by 0.05 e or more.", "A Bader charge is not an oxidation state: in a salt it's usually smaller, and in an alloy it also counts how the atoms share the space.", "Our own script averages the atoms' charges, and gives any maximum of the density on a bond between two like atoms of a non-metal or metalloid to those atoms.", "The remaining notes are on the crystal's structure and ground state.", "r²SCAN+rVV10 puts Cu's and Ag's filled d levels too high, so such a compound's gap is typically 0.6 to 1.1 eV too narrow, and can close."], "caution": "The crystal's structure or ground state is in some doubt; see the notes after the results.", "structure": {"cell": {"a": 6.299, "c": 20.07}, "sites": [["Cu", "3a", 0, 0, 0], ["Al", "3a", 0, 0, 0.4033], ["P", "3a", 0, 0, 0.6747], ["P", "3a", 0, 0, 0.7848], ["Se", "9b", 0.0105, 0.3477, 0.1454], ["Se", "9b", 0.0252, 0.6497, 0.9774]], "relaxed_in": "r²SCAN+rVV10", "starting_structure": "a calculated one from the Materials Project"}, "values": {"mean_charges_e": {"Cu": 0.43, "Al": 2.18, "P": 0.39, "Se": -0.56}, "charges_of_unlike_sites_e": {"P1": 0.35, "P2": 0.42, "Se1": -0.6, "Se2": -0.53}, "mean_basin_volumes_Å3": {"Cu": 16.3, "Al": 6.0, "P": 15.1, "Se": 29.6}}, "ground_state": {"method": "r²SCAN+rVV10", "program": "our DFT code", "energy_above_hull_meV_per_atom": 0, "magnetic_order": "none"}, "notes_on_the_results": {"notes": ["The remaining notes are on the crystal's structure and ground state.", "The crystal's relaxation moved far from the starting structure."]}, "run_times": {"this_property": ["Our DFT code, r²SCAN+rVV10 single point with Bader charges (10 atoms, 196 k-points): 56 s on 4 vCPUs (AMD EPYC)."]}}